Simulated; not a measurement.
{"material": "amorphous SiO₂/largely crystalline HfO₂ with an oxide layer of 75% Ba and 25% Sc", "family": "dipole layers between amorphous silica and largely crystalline hafnia", "design": {"dopant": "Ba", "codopant": "Sc", "share": 25}, "added_cations_1e14_per_cm2": {"Ba": 5.44, "Sc": 1.81}, "method": "Learned potentials made this structure. NEP89 quenched the two films, and PET-MAD relaxed them, and then, with every mass set to 25 u, melted the middle of the stack at 5000 K, held it at 3200 K for 4.5 ps, cooled it to 1400 K in 9 ps and then to 100 K, and relaxed it. r²SCAN at 500 eV (PAW, Γ point, dipole correction) then relaxed it for up to 12 steps, towards 0.12 eV/Å. Atoms tagged 0 stayed where the potentials put them, and those tagged 2 moved as one body. The undoped stacks' and crystalline oxides' values were calculated beforehand in the DFT code, with the same PAW files. A threshold shift is the vacuum step of a blank, which is the same stack with a layer of HfO₂, less this stack's.", "check_against_measurements": "This method missed its check: for six elements, differences between mean shifts were 0.32 V off, where 0.25 was allowed and predicting no change gives 0.44. That supports a large change's direction, and not its size. The other quantities are unchecked. No measured shift was compared for Ba. Measured with Sc alone, in other stacks: −0.05 V for a whole film of its oxide, with fixed charge taken out (Adachi et al., ECS Transactions 11(4), 157, 2007).", "limits": "There is no silicon channel, gate metal or fixed charge, and the layer was put at the interface by hand. The potentials have no explicit long-range electrostatics. PET-MAD's energies favour large dipoles more than r²SCAN's do, so it probably exaggerates differences between layers. The slab's free faces can set its gap. The melt's height is fixed by an assumed volume for each oxide, which the added thickness mostly repeats.", "note": "This is one small glass. Its step scatters from glass to glass by 0.6 to 1.2 V, depending on the layer, so only the mean of many is a prediction. A state's shares are as the DFT code divides it among the atoms, and another division would give other shares.", "zero_of_the_shifts": "The blank only adds HfO₂ to HfO₂, which should shift nothing, yet its vacuum step lies 0.26 ± 0.05 V from that of the stack with no layer, for an unknown cause. So the zero of these shifts is unsure by about that much, and those from the blank were mostly more negative than the measured ones.", "threshold_shift_of_all_cells_V": {"mean": -1.13, "standard_error": 0.088, "cells": 126, "mean_from_the_stack_with_no_layer": -0.873}, "r2SCAN": {"vacuum_step_hafnia_less_silica_eV": -1.585, "slab_gap_eV": 3.307, "highest_filled_state_shares": {"O": 0.94, "Si": 0.04, "Hf": 0.0, "Ba": 0.02, "Sc": 0.0}, "lowest_empty_state_shares": {"O": 0.41, "Si": 0.0, "Hf": 0.58, "Ba": 0.02, "Sc": 0.0}, "threshold_shift_V": 1.038, "largest_force_left_eV_per_angstrom": 0.078, "dopants": {"Ba": {"effective_coordination_number": 5.24, "oxygen_bond_angstrom": 2.706, "share_of_its_oxygens_on_Si": 0.54, "share_of_its_oxygens_on_Hf": 0.46}, "Sc": {"effective_coordination_number": 3.75, "oxygen_bond_angstrom": 1.996, "share_of_its_oxygens_on_Si": 0.5, "share_of_its_oxygens_on_Hf": 0.38}}, "Si_O_Si_bridges": 42, "oxygens_on_one_Si": 12, "O_O_bonds": 0}, "structure_from_the_learned_potentials": {"cell_angstrom": [10.5, 10.5, 29.0], "elements": "O O Si Si O O O O O Si O O O Si Si Si O O Si O Si O O Si O Si O Si O O O O O O O Si Si O Si O Si Si Si O O O Si Si O Si O O O O Si O O Si O O O O O O Si O O O O O Si O Hf O O O O Hf Hf Hf O O O O O Hf O Hf O Hf O O O O Hf Hf O O Hf O O O Hf Hf Hf O O O O Hf O O Hf O O Hf Hf O O O O O O O O Hf O Hf O O O O Hf O O O Hf Hf O Hf O O Hf O Ba Sc Sc O Ba O Ba O Ba O O O O O Ba O Ba", "tags": "01011100010100111110101100111011011000000010000101000001101110110101001122121222111121212111222212121112122211222112112212211112111212212221121211111111111111111", "positions_angstrom": [[4.548, 9.423, 6.077], [9.825, 3.443, 9.164], [1.286, 8.733, 8.686], [0.622, 2.538, 9.564], [0.293, 5.146, 18.829], [3.603, 0.439, 10.042], [8.358, 1.677, 8.247], [8.595, 7.397, 7.54], [8.01, 4.345, 7.352], [4.297, 6.695, 10.019], [7.079, 8.586, 5.587], [0.274, 1.51, 10.742], [4.397, 6.359, 8.464], [4.321, 5.8, 6.967], [0.907, 1.027, 14.75], [3.251, 9.52, 10.678], [8.878, 8.299, 10.24], [6.879, 7.823, 15.113], [7.952, 7.063, 14.159], [0.946, 1.65, 8.229], [9.31, 7.172, 9.037], [2.76, 8.645, 7.998], [5.981, 1.333, 9.494], [4.279, 3.24, 12.274], [8.089, 6.135, 5.361], [7.242, 4.876, 6.008], [4.647, 7.016, 13.209], [4.402, 1.735, 9.548], [3.354, 9.478, 12.278], [6.336, 0.711, 5.105], [4.203, 8.303, 10.182], [2.984, 5.961, 10.628], [6.229, 2.314, 7.144], [2.193, 0.248, 15.391], [0.792, 5.563, 11.949], [0.662, 1.818, 6.618], [0.393, 9.435, 6.011], [3.767, 2.085, 8.079], [6.037, 2.273, 5.547], [2.039, 2.406, 6.042], [8.977, 3.139, 7.816], [6.831, 1.205, 8.145], [10.08, 1.066, 12.146], [0.237, 0.528, 5.712], [6.647, 10.227, 7.524], [4.456, 2.57, 5.406], [3.451, 2.866, 6.661], [8.376, 8.84, 11.704], [1.895, 8.942, 5.569], [2.012, 4.8, 11.262], [9.952, 2.892, 6.533], [6.951, 3.549, 5.035], [3.434, 4.455, 6.944], [9.718, 8.455, 5.418], [8.378, 7.651, 5.953], [4.358, 2.886, 10.676], [1.661, 3.661, 10.111], [3.227, 8.516, 6.424], [9.108, 2.191, 12.704], [8.775, 6.077, 15.144], [9.306, 10.152, 11.928], [3.613, 6.975, 6.097], [5.414, 4.373, 12.655], [5.606, 6.206, 10.85], [6.135, 9.835, 6.026], [8.857, 5.803, 9.609], [0.512, 7.299, 8.862], [8.914, 7.892, 13.05], [0.296, 9.447, 7.624], [5.799, 5.492, 6.401], [5.613, 5.98, 12.475], [1.672, 9.232, 10.211], [1.489, 0.086, 22.435], [5.324, 8.84, 21.956], [8.162, 8.787, 17.482], [0.12, 0.09, 23.908], [10.035, 0.383, 15.35], [9.326, 1.835, 23.535], [1.488, 7.086, 22.434], [9.326, 8.834, 23.538], [4.761, 0.482, 17.074], [0.723, 9.479, 17.712], [6.55, 3.79, 20.376], [9.777, 1.796, 17.899], [5.369, 7.089, 23.914], [9.412, 10.422, 17.171], [8.181, 0.085, 23.964], [5.723, 5.395, 19.642], [2.601, 1.836, 22.152], [9.246, 5.347, 19.955], [1.487, 3.282, 20.268], [4.536, 2.118, 13.358], [0.121, 7.089, 23.909], [8.18, 3.586, 23.962], [4.073, 8.834, 23.539], [6.737, 7.086, 22.44], [1.512, 7.103, 20.336], [0.074, 5.342, 21.951], [3.154, 2.089, 19.835], [7.849, 1.836, 22.152], [6.708, 7.108, 20.354], [5.718, 10.18, 14.538], [3.972, 7.183, 17.646], [1.488, 3.586, 22.434], [4.733, 9.091, 19.986], [8.18, 7.085, 23.965], [5.369, 0.088, 23.913], [7.85, 5.337, 22.151], [7.822, 5.446, 18.556], [2.904, 10.21, 17.19], [7.851, 8.835, 22.152], [5.369, 3.588, 23.914], [4.073, 5.335, 23.54], [6.814, 9.051, 11.955], [5.391, 5.738, 17.551], [4.074, 1.835, 23.541], [7.827, 8.658, 19.424], [3.93, 3.936, 19.472], [0.074, 8.84, 21.952], [5.323, 5.341, 21.957], [9.474, 7.532, 19.81], [0.12, 3.587, 23.907], [2.928, 3.587, 23.962], [7.133, 6.118, 13.067], [1.342, 0.252, 20.328], [10.375, 1.81, 19.803], [0.829, 0.682, 13.145], [6.738, 0.085, 22.441], [9.354, 10.251, 19.495], [9.183, 3.323, 20.12], [3.96, 8.586, 16.248], [2.929, 0.086, 23.963], [6.135, 9.526, 16.351], [0.074, 1.841, 21.95], [2.602, 8.836, 22.148], [6.645, 10.127, 20.23], [9.325, 5.336, 23.536], [6.737, 3.586, 22.44], [5.322, 1.841, 21.956], [2.232, 5.361, 19.487], [4.179, 0.434, 19.99], [2.928, 7.086, 23.962], [0.642, 8.873, 19.648], [2.601, 5.336, 22.15], [7.131, 1.848, 14.305], [7.211, 5.562, 16.618], [5.183, 8.98, 13.115], [2.843, 4.001, 12.431], [8.918, 4.631, 11.626], [7.492, 0.518, 16.576], [1.194, 8.003, 12.783], [2.999, 8.823, 18.767], [3.622, 2.723, 15.668], [1.12, 2.587, 15.083], [7.286, 3.731, 16.231], [4.059, 6.677, 19.714], [2.462, 1.601, 18.077], [5.717, 8.521, 18.312], [10.137, 4.048, 16.449], [2.517, 5.839, 17.599], [6.859, 1.966, 18.693]]}, "structure_after_r2SCAN": {"cell_angstrom": [10.5, 10.5, 29.0], "elements": "O O Si Si O O O O O Si O O O Si Si Si O O Si O Si O O Si O Si O Si O O O O O O O Si Si O Si O Si Si Si O O O Si Si O Si O O O O Si O O Si O O O O O O Si O O O O O Si O Hf O O O O Hf Hf Hf O O O O O Hf O Hf O Hf O O O O Hf Hf O O Hf O O O Hf Hf Hf O O O O Hf O O Hf O O Hf Hf O O O O O O O O Hf O Hf O O O O Hf O O O Hf Hf O Hf O O Hf O Ba Sc Sc O Ba O Ba O Ba O O O O O Ba O Ba", "tags": "01011100010100111110101100111011011000000010000101000001101110110101001122121222111121212111222212121112122211222112112212211112111212212221121211111111111111111", "positions_angstrom": [[4.548, 9.423, 6.077], [9.854, 3.501, 9.116], [1.286, 8.733, 8.686], [0.546, 2.48, 9.574], [0.376, 4.591, 18.222], [3.695, 0.255, 9.935], [8.358, 1.677, 8.247], [8.595, 7.397, 7.54], [8.01, 4.345, 7.352], [4.224, 6.54, 10.021], [7.079, 8.586, 5.587], [-0.051, 1.403, 10.593], [4.397, 6.359, 8.464], [4.321, 5.8, 6.967], [1.104, 0.572, 14.389], [3.21, 9.423, 10.67], [8.972, 8.458, 10.131], [6.857, 7.433, 14.843], [8.001, 6.857, 13.857], [0.946, 1.65, 8.229], [9.324, 7.217, 9.033], [2.76, 8.645, 7.998], [5.994, 1.362, 9.501], [4.25, 3.066, 12.3], [8.089, 6.135, 5.361], [7.242, 4.876, 6.008], [4.637, 6.656, 13.07], [4.382, 1.638, 9.525], [3.309, 9.394, 12.264], [6.336, 0.711, 5.105], [4.138, 8.131, 10.302], [2.897, 5.786, 10.547], [6.229, 2.314, 7.144], [2.26, -0.43, 14.915], [0.824, 5.476, 12.112], [0.662, 1.818, 6.618], [0.393, 9.435, 6.011], [3.767, 2.085, 8.079], [6.037, 2.273, 5.547], [2.039, 2.406, 6.042], [8.977, 3.139, 7.816], [6.831, 1.205, 8.145], [10.026, 0.975, 12.096], [0.237, 0.528, 5.712], [6.647, 10.227, 7.524], [4.456, 2.57, 5.406], [3.451, 2.866, 6.661], [8.312, 8.82, 11.574], [1.895, 8.942, 5.569], [2.003, 4.704, 11.372], [9.952, 2.892, 6.533], [6.951, 3.549, 5.035], [3.434, 4.455, 6.944], [9.718, 8.455, 5.418], [8.378, 7.651, 5.953], [4.218, 2.705, 10.71], [1.548, 3.493, 10.334], [3.227, 8.516, 6.424], [9.413, 2.196, 12.92], [8.883, 5.836, 14.747], [8.89, 10.302, 11.982], [3.613, 6.975, 6.097], [5.536, 4.076, 12.557], [5.54, 5.917, 10.717], [6.135, 9.835, 6.026], [8.827, 5.905, 9.698], [0.512, 7.299, 8.862], [8.904, 7.847, 12.864], [0.296, 9.447, 7.624], [5.799, 5.492, 6.401], [5.649, 5.682, 12.317], [1.639, 9.235, 10.2], [1.52, -0.445, 21.896], [5.355, 8.309, 21.417], [8.21, 8.316, 16.999], [0.152, -0.441, 23.369], [10.202, -0.088, 14.926], [9.357, 1.304, 22.997], [1.519, 6.555, 21.895], [9.357, 8.303, 22.999], [4.815, 0.03, 16.783], [0.78, 8.93, 17.199], [6.595, 3.266, 19.856], [9.836, 1.319, 17.387], [5.4, 6.558, 23.375], [9.485, 9.938, 16.695], [8.212, -0.446, 23.425], [5.796, 4.871, 19.098], [2.632, 1.305, 21.613], [9.381, 4.807, 19.41], [1.602, 2.794, 19.757], [4.449, 1.943, 13.387], [0.152, 6.558, 23.37], [8.212, 3.055, 23.424], [4.104, 8.304, 23.0], [6.768, 6.555, 21.901], [1.552, 6.53, 19.784], [0.104, 4.811, 21.412], [3.273, 1.536, 19.398], [7.88, 1.305, 21.613], [6.691, 6.633, 19.831], [5.755, 9.827, 14.214], [4.046, 6.676, 17.081], [1.519, 3.055, 21.896], [4.782, 8.504, 19.462], [8.211, 6.554, 23.426], [5.4, -0.443, 23.374], [7.881, 4.806, 21.612], [7.848, 4.964, 18.121], [2.967, 9.724, 16.746], [7.882, 8.304, 21.613], [5.4, 3.057, 23.376], [4.104, 4.804, 23.002], [6.727, 8.787, 11.7], [5.454, 5.209, 16.999], [4.105, 1.304, 23.002], [7.898, 8.144, 18.93], [4.033, 3.364, 18.849], [0.105, 8.309, 21.413], [5.354, 4.81, 21.418], [9.532, 6.999, 19.278], [0.152, 3.056, 23.368], [2.959, 3.056, 23.424], [7.197, 5.937, 12.756], [1.382, -0.297, 19.816], [10.547, 1.324, 19.226], [0.895, 0.362, 12.765], [6.769, -0.446, 21.902], [9.423, 9.732, 18.96], [9.293, 2.798, 19.607], [3.985, 8.136, 15.753], [2.96, -0.445, 23.424], [6.212, 9.144, 15.982], [0.104, 1.31, 21.411], [2.633, 8.305, 21.609], [6.68, 9.606, 19.697], [9.356, 4.805, 22.998], [6.768, 3.055, 21.901], [5.353, 1.31, 21.418], [2.308, 4.815, 18.911], [4.155, -0.18, 19.568], [2.959, 6.555, 23.423], [0.699, 8.33, 19.121], [2.632, 4.805, 21.611], [7.06, 1.475, 13.853], [7.315, 5.192, 16.162], [5.113, 8.635, 12.863], [2.918, 3.977, 12.518], [9.028, 4.485, 11.55], [7.594, 0.097, 16.108], [1.254, 7.92, 13.034], [3.048, 8.255, 18.241], [3.721, 2.686, 15.73], [1.415, 2.068, 14.843], [7.409, 3.373, 15.71], [4.099, 6.116, 19.146], [2.418, 1.082, 17.695], [5.753, 7.958, 17.778], [10.12, 3.518, 15.671], [2.643, 5.249, 17.007], [7.068, 1.474, 18.26]]}, "run_times": ["melt and quench of 2 cells with the learned potential PET-MAD, 64 runs (161 atoms): 2,143 to 4,355 s each on 4 vCPUs (AMD EPYC, Intel Xeon).", "r²SCAN relaxation, 127 runs (161 atoms): 105 to 1,159 s each on 16 vCPUs (AMD EPYC, Intel Xeon).", "HSE06 single point, 4 runs (161 atoms): 403 to 1,160 s each on 16 vCPUs (AMD EPYC, Intel Xeon)."]}